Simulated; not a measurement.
{"formula": "Y2GeTe", "space_group": "R-3m", "property": "relaxed structure and formation energy", "method": {"name": "r²SCAN+rVV10", "program": "dft", "known_error": "On compounds with a large volume per atom in our tests, it missed measured formation enthalpies by 0.06 eV per atom and volumes by 1.7% on average. Its competing phases and elements may have used one too. Put on one zero, their energies agreed within 0.13 meV per atom in nine of ten, but about one magnetic run in fifty ended in another state."}, "notes": ["A learned potential took the relaxation's first steps, and DFT finished it. No distortion of lower symmetry was looked for, except any that an order of spins or orbitals brings, so the crystal may be unstable against one.", "The values with spin–orbit coupling rest on a further run, with no atom moved. All the others leave it out.", "The hull is built from a list of measured and predicted phases of these elements, in the same method. Most of those were relaxed by a learned potential and then loosely by DFT, which in a few left the potential's cell as it was.", "In our tests the cohesive energies of 22 transition metals missed by 0.4 eV per atom on average, and a compound carries its elements' errors in proportion.", "The states at the Fermi level are averaged over about 0.1 eV.", "The formation energy is relative to hcp Y (ferromagnetic in r²SCAN+rVV10, unlike the real metal; the moments lower that metal by about 40 meV per Y atom), diamond Ge and trigonal Te.", "Our list of phases has no other structure of this formula, so none was compared."], "values": {"formation_energy_eV_per_atom": -1.43, "energy_above_hull_meV_per_atom": 0, "cohesive_energy_eV_per_atom": 5.24, "band_gap_eV": 0.0, "states_at_fermi_level_per_eV_per_atom": 0.11, "unenhanced_sommerfeld_coefficient_mJ_per_K2_per_mol_of_atoms": 0.25, "density_g_per_cm3": 5.72, "volume_Å3_per_atom": 27.43, "magnetic_order": "none", "formation_energy_with_spin_orbit_eV_per_atom": -1.427, "band_gap_with_spin_orbit_eV": 0.0, "states_at_fermi_level_with_spin_orbit_per_eV_per_atom": 0.11, "dimensions_of_bonding": 3, "is_polar": false, "nearest_neighbours_Å": {"Y–Ge": 2.89, "Y–Te": 3.15}, "neighbours": {"Y": "3 Ge at 2.89 Å and 3 Te at 3.15 Å", "Ge": "6 Y at 2.89 Å [octahedron, angles 86 to 94°]", "Te": "6 Y at 3.15 Å [TeY₆ octahedron, angles 84 to 96°]"}, "shortest_distances_of_other_pairs_Å": {"Y–Y": 3.95}, "lowest_mixture_of_other_formulas": [{"formula": "Y8Ge3Te5", "space_group": "R-3m", "share_of_atoms": 0.8, "formation_energy_eV_per_atom": -1.502, "structure_is_by_analogy": true}, {"formula": "YGe", "space_group": "Cmcm", "share_of_atoms": 0.2, "formation_energy_eV_per_atom": -1.006, "structure_is_from": "the Materials Project"}], "energy_above_that_mixture_meV_per_atom": -27}, "structure": {"cell": {"a": 4.23, "c": 21.238}, "sites": [["Y", "6c", 0, 0, 0.2603], ["Ge", "3a", 0, 0, 0], ["Te", "3b", 0, 0, 0.5]], "relaxed_in": "r²SCAN+rVV10", "before_relaxation": {"source": "a calculated one from the Alexandria database", "space_group": "R-3m", "cell": {"a": 4.252, "c": 21.307}, "sites": [["Y", "6c", 0, 0, 0.26], ["Ge", "3a", 0, 0, 0], ["Te", "3b", 0, 0, 0.5]]}}, "notes_on_the_results": {"notes": ["Through its 3 Te, Y shares edges with 3 Y, and corners with 9 Y (Y–Te–Y 84 to 180°). That count leaves out Ge.", "The relaxed crystal is itself among the listed phases, one from Alexandria.", "No lower state came from starting with parallel spins.", "It has no gap, as the valence and conduction bands overlap, by at least 0.68 eV.", "With spin–orbit coupling it has no gap, as the valence and conduction bands overlap by at least 0.82 eV. Without it there is none, as they overlap by at least 0.68 eV. The two overlaps come from different k-points, so a change in them needn't all be the coupling's."]}, "run_times": {"relaxation_and_ground_state": ["The learned potential PET-MAD, first guess at the structure, which DFT may not use (4 atoms): 9 s on 4 vCPUs (Intel Xeon).", "r²SCAN+rVV10 single point, 4 runs (4 atoms): from 6 s (338 k-points, light settings) to 10 s (338 k-points, spin-polarised, light settings) on 4 vCPUs (AMD EPYC), summing to 32 s.", "r²SCAN+rVV10 relaxation (4 atoms, 392 k-points, 5 steps): 13 s on 4 vCPUs (AMD EPYC).", "r²SCAN+rVV10 relaxation (4 atoms, 2,048 k-points, 4 steps): 17 s on 16 vCPUs (AMD EPYC).", "r²SCAN+rVV10 single point with band energies, 2 runs (4 atoms, 500 k-points): 10 s (bands at 8 k-points) and 12 s (bands at 213 k-points) on 4 vCPUs (AMD EPYC).", "r²SCAN+rVV10 single point with band energies (4 atoms, 500 k-points, bands at 663 k-points): 5 s on 16 vCPUs (AMD EPYC).", "r²SCAN+rVV10 single point with density of states (4 atoms, 1,372 k-points): 14 s on 4 vCPUs (AMD EPYC).", "r²SCAN+rVV10+SOC single point with density of states (4 atoms, 1,372 k-points): 13 s on 16 vCPUs (AMD EPYC).", "r²SCAN+rVV10+SOC single point with band energies (4 atoms, 1,372 k-points, bands at 10 k-points): 14 s on 16 vCPUs (AMD EPYC).", "Together these used 19 vCPU-minutes."]}}